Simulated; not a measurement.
{"formula": "KPI3", "space_group": "P-1", "property": "electric field gradients and quadrupole couplings", "method": {"name": "r²SCAN+rVV10", "program": "dft", "known_error": "In our tests on 74 crystals, 83 quadrupole couplings of various elements lay typically 10% from the measured ones, and within 25% four times in five, though small ones can be far off."}, "notes": ["The gradients are for atoms at rest. Vzz is the tensor's principal value of largest size. A coupling is the size of eQVzz/h, for the isotope's tabulated quadrupole moment Q (Stone, IAEA, INDC(NDS)-0833, 2021). A site's number counts its element's sites in the structure's order.", "Spin–orbit coupling is left out, which can move the gradients at and beside I. In our tests it moved some heavy elements' by next to nothing, and Bi's in Bi₂Se₃ by over half.", "The remaining notes are on the crystal's structure and ground state.", "The gap of a halide in r²SCAN+rVV10 is typically 25 to 35% too narrow, by our tests.", "With spin–orbit coupling a gap in r²SCAN+rVV10 is usually too narrow, so it needn't be nearer the real one than the gap without."], "caution": "Some of these results are doubtful; see the notes after them.", "values": {"sites": {"K": {"Vzz_1e21_V_per_m2": 0.52, "asymmetry": 0.95, "isotope": "39K", "quadrupole_coupling_size_MHz": 0.757, "highest_NQR_line_MHz": 0.431}, "P": {"Vzz_1e21_V_per_m2": -10.5, "asymmetry": 0.35}, "I1": {"Vzz_1e21_V_per_m2": 95.0, "asymmetry": 0.04, "Vzz_axis": "towards a neighbouring P", "isotope": "127I", "quadrupole_coupling_size_MHz": 1580, "highest_NQR_line_MHz": 474}, "I2": {"Vzz_1e21_V_per_m2": 10.4, "asymmetry": 0.44, "Vzz_axis": "towards a neighbouring I", "isotope": "127I", "quadrupole_coupling_size_MHz": 174, "highest_NQR_line_MHz": 50.3}, "I3": {"Vzz_1e21_V_per_m2": 95.9, "asymmetry": 0.02, "Vzz_axis": "towards a neighbouring P", "isotope": "127I", "quadrupole_coupling_size_MHz": 1596, "highest_NQR_line_MHz": 479}}}, "structure": {"cell": {"a": 4.859, "b": 6.818, "c": 12.496, "alpha": 76.75, "beta": 84.11, "gamma": 86.67}, "sites": [["K", "2i", 0.3128, 0.2002, 0.1093], ["P", "2i", 0.327, 0.9004, 0.5386], ["I", "2i", 0.186, 0.0838, 0.6898], ["I", "2i", 0.147, 0.7094, 0.0939], ["I", "2i", 0.3809, 0.3798, 0.3607]], "relaxed_in": "r²SCAN+rVV10", "starting_structure": "a calculated one from the Alexandria database"}, "ground_state": {"method": "r²SCAN+rVV10", "program": "dft", "energy_above_hull_meV_per_atom": 43, "magnetic_order": "none"}, "notes_on_the_results": {"notes": ["By Löwdin's projections, I1's p orbital along the axis of Vzz holds 1.22 electrons, and the two across it 1.93 each on average; I2's p orbital along the axis of Vzz holds 1.85 electrons, and the two across it 1.92 each on average; I3's p orbital along the axis of Vzz holds 1.22 electrons, and the two across it 1.93 each on average. These counts move charge from anions to cations, so they compare only between sites with like neighbours, and to about 0.03 electron. In our tests such counts followed large changes of a gradient, but not always those of about 10%.", "Where the asymmetry is near 1, Vzz's sign and axis say little.", "The remaining notes are on the crystal's structure and ground state.", "The crystal's relaxation moved far from the starting structure."]}, "run_times": {"this_property": ["r²SCAN+rVV10 single point with electric field gradients (10 atoms, 120 k-points): 24 s on 16 vCPUs (Intel Xeon).", "r²SCAN+rVV10 single point (10 atoms, 120 k-points): 22 s on 16 vCPUs (Intel Xeon).", "Together these used 12 vCPU-minutes."]}}